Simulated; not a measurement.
{"formula": "K5La4Si4O16F", "space_group": "I-4", "property": "band gap under pressure", "method": {"name": "r²SCAN, from cells of slightly less and more volume with the shape and atoms relaxed, at 0 K", "program": "dft", "known_error": "In our tests of r²SCAN on nine mostly stiff crystals without moments, the gap's dE/d ln V was on average 1.0 eV from the measured one and its dE/dP 7 meV per GPa, though a soft crystal's error per GPa can be many times that."}, "notes": ["The remaining notes are on the crystal's structure and ground state.", "The gap in r²SCAN is typically 20 to 30% too narrow, by our tests."], "values": {"gap_slope_with_pressure_meV_per_GPa": 66.4, "gap_slope_with_log_volume_eV": -6.12, "least_direct_gap_slope_with_log_volume_eV": -6.04, "hydrostatic_bulk_modulus_GPa": 92.2}, "structure": {"cell": {"a": 12.515, "c": 5.537}, "sites": [["K", "2a", 0, 0, 0], ["K", "8g", 0.0928, 0.3971, 0.4996], ["La", "8g", 0.1179, 0.8147, 0.5141], ["Si", "8g", 0.1035, 0.2456, 0.0078], ["O", "8g", 0.0364, 0.2062, 0.245], ["O", "8g", 0.0494, 0.199, 0.7608], ["O", "8g", 0.1149, 0.3758, 0.9963], ["O", "8g", 0.1995, 0.7752, 0.9549], ["F", "2b", 0, 0, 0.5]], "relaxed_in": "r²SCAN", "starting_structure": "a calculated one from the Materials Project"}, "ground_state": {"method": "r²SCAN", "program": "dft", "energy_above_hull_meV_per_atom": 0, "band_gap_eV": 5.56, "magnetic_order": "none"}, "notes_on_the_results": {"notes": ["With 2% less and more volume (steps of 0.02 in ln V), and the shape and atoms relaxed, the pressure changes by +1.93 and −1.76 GPa, which is a bulk modulus of 92.2 GPa. Each 1% of volume changes a by 0.33% and c by 0.34%.", "The r²SCAN gap changes by +123 meV when squeezed and by −122 meV when stretched, so dE/d ln V is −6.12 eV and dE/dP is 66.4 meV per GPa.", "The least direct gap changes by +121 meV when squeezed and by −121 meV when stretched, so its dE/d ln V is −6.04 eV and its dE/dP is 65.5 meV per GPa."]}, "run_times": {"this_property": ["r²SCAN relaxation in a fixed cell, 5 runs (30 atoms, 81 k-points): from 14 s (2 steps) to 45 s (6 steps) on 16 vCPUs, summing to 2.1 min.", "r²SCAN single point with band energies, 3 runs (30 atoms, 24 k-points, bands at 17 k-points): 9 to 14 s each on 16 vCPUs (AMD EPYC), summing to 33 s.", "Together these used 43 vCPU-minutes."]}}